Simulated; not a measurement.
{"formula": "PdB2O4", "space_group": "I-42d", "property": "point defect", "of": {"defect": "Er on Pd's site", "site": ["Pd", "4a", 0, 0, 0]}, "method": {"name": "HSE06 supercell at one k-point, with the atoms held where r²SCAN left them after a search in PBEsol, and corrected for its size, with the 4f electrons of Er held in the core, as many as Er³⁺ has", "program": "VASP 6.6.1, with our DFT code for the band gap and the permittivities, and pydefect 0.10.1 for the correction", "known_error": "This sort of defect wasn't checked systematically, but donors' levels deeper than 0.1 eV were 0.3 eV from measured ones on average, and anion vacancies' 0.5 eV; any level at which the 4f shell of Er gains or loses an electron is missing, and so is any charge that needs one."}, "notes": ["Charges from +1 to −1 were calculated, in a supercell of 126 atoms whose images lie 11.7 Å apart. There, at one mean-value k-point, away from Γ, VASP relaxed nine defect structures with PBEsol, and then, with r²SCAN, the best at each charge that the defect held. A relaxation stops, often at its first step in the second functional, once it is predicted to gain under 4 meV more in the first or 8 meV in the second, and that gain is counted. One that runs out of steps may have up to 50 meV left. The size correction (after Kumagai and Oba) uses a static permittivity of 6.3 to 6.5 by axis. Of two sites it is on the one that is lowest at a charge of +1, by 0.27 eV in PBEsol. Its other charges were started only there, and on another site its levels may differ.", "Only the nearest neighbours are listed, so longer bonds may be left out.", "In such a compound of Pd, HSE06's gap may be too wide as well as too narrow, and the levels' depths err with it.", "The remaining notes are on the crystal's structure and ground state.", "In our tests on compounds of Rh, Ir, Pd, Pt or Au with oxygen or a halogen, the gap in r²SCAN was typically 30 to 50% narrower than HSE06's, which may itself be too wide."], "caution": "Some of these results are doubtful; see the notes after them.", "values": {"host_band_gap_eV": 2.92, "stable_charges": [1, 0], "further_charges_may_be_stable": true, "transition_levels": [{"charges": "+1/0", "above_valence_band_eV": 2.45, "below_conduction_band_eV": 0.48}]}, "structure": {"cell": {"a": 11.685, "c": 5.709}, "sites": [["Pd", "4a", 0, 0, 0], ["Pd", "8d", 0.4196, 0.25, 0.125], ["B", "8d", 0.9992, 0.25, 0.125], ["B", "16e", 0.1483, 0.6846, 0.4465], ["O", "8d", 0.2487, 0.25, 0.125], ["O", "8d", 0.5893, 0.25, 0.125], ["O", "16e", 0.0698, 0.6625, 0.248], ["O", "16e", 0.0736, 0.1872, 0.2913]], "relaxed_in": "r²SCAN", "starting_structure": "a measured one from the Crystallography Open Database"}, "ground_state": {"method": "r²SCAN", "program": "our DFT code", "energy_above_hull_meV_per_atom": 0, "magnetic_order": "none"}, "notes_on_the_results": {"notes": ["VASP then ran HSE06 on two of the defect's structures and on the perfect cell, with the atoms held. Those are the states that were stable in r²SCAN or might become so, and the hybrid hasn't tested any other charge. The valence-band top is the perfect cell's highest level, moved by r²SCAN's step from its k-point to the true top, and the gap of 2.9 eV is HSE06's by our DFT code.", "As the Fermi level rises through the gap, the defect's charge goes from +1 to 0. (+1/0) lies 2.45 eV above the valence-band top and 0.48 eV below the conduction-band bottom. No negative state was found to be stable in the gap (but no starting structure put a second electron into the first one's distortion).", "Counting from the valence-band top, the study from r²SCAN's energies, in the same gap, has (+1/0) at 2.19 eV. That study's energy at a charge of 0 isn't plain r²SCAN's, whose self-interaction tends to spread a carrier. The trapped electron's energy is taken from its orbital, as calculated in the same structure without that carrier.", "At a charge of +1, it has 6 O at 2.23 to 2.42 Å, where Pd had 4 O at 2.07 Å, and lies 0.8 Å off the site. At a charge of 0, with one unpaired electron and 81% of the atoms' spin on one Pd, it has 6 O at 2.23 to 2.41 Å, where Pd had 4 O at 2.07 Å, and lies 0.8 Å off the site.", "With self-interaction taken out, the study in r²SCAN traps an electron 0.74 eV from the conduction-band bottom, at a charge of 0. Methods can differ by half an eV or more on such a carrier, even on one structure.", "The 4f electrons of Er are held in the core, so any band edge, level or trapping that they would bring is left out. At a charge of −1 the extra electrons spread widely from each of the search's usual starting structures that settled in PBEsol, whose conduction band lies too low. So three distorted starting structures were relaxed again at a k-point where that band lies 0.32 eV higher. None gave a settled structure with those electrons localised in the gap. A DX centre isn't ruled out."]}, "run_times": {"this_property": ["Our DFT code, r²SCAN single point (42 atoms, 24 k-points): 22 s on 4 vCPUs (Intel Xeon).", "Our DFT code, HSE06 single point with band energies (42 atoms, 45 k-points, bands at 2 k-points): 4.4 min on 16 vCPUs (Intel Xeon).", "Our DFT code, r²SCAN single point with band energies (42 atoms, 45 k-points, bands at 4 k-points): 27 s on 4 vCPUs (Intel Xeon).", "Our DFT code, r²SCAN DFPT Γ-point phonons, permittivity and Born charges with their ground state (42 atoms, 81 k-points, further k-points of its own for the field's response): 5.7 min on 16 vCPUs (AMD EPYC).", "pydefect, finite-size charge corrections, 13 runs: 1 to 4 s each on 4 vCPUs, summing to 32 s.", "Its runs, timed or not, include those on the perfect crystal, and the semilocal search for the defect's structures."]}}